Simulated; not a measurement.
{"fragment": "SiHF", "formula": "SiHF", "face": "Mo(111)", "about": "Part of a network of reactions for the thermal atomic layer deposition of Mo on itself. The slab was cut from the crystal at rev-vdW-DF2's lattice (a = 3.149 Å), and is 9.7 Å thick, with its lowest 50% of atoms held. In rev-vdW-DF2 its surface energy is 8% above that of the lowest face that was tried, (110). In rev-vdW-DF2's tests of this slab with Cl, CO and an adatom, a finer k-mesh than the energies' moved an energy of adsorption by up to 0.03 eV (1.5%), a wider cell (where the site was the same) by 0.010 eV (0.6%), and more held layers by 0.06 eV (3.7%), where the percentages are of those energies' mean size.", "method": "Plane-wave PAW DFT. rev-vdW-DF2 made the structures and vibrations, from starts that learned potentials proposed, and r²SCAN+rVV10, optB88-vdW and RPBE are single points on those structures. optB88-vdW is close kin to rev-vdW-DF2, so their agreement shows little, and RPBE has no dispersion, so it binds large fragments too weakly. A star marks what is adsorbed. Each fragment is alone in its cell on a clean face, where a film that grows is crowded and rough. Energies are electronic, with no zero-point energy unless they say so. The slab is Mo84, with its lowest 42 atoms held, in a cell of 1.20 nm² by 25 Å, with a dipole correction. Its k-mesh is 2×2 shifted for structures and 3×3 shifted for energies, which are extrapolated from a Gaussian smearing of 0.2 eV. Each energy had a search for lower electronic states. rev-vdW-DF2's also tested for a magnet, and the other methods have spin only where it found one. Free molecules and solids were relaxed in rev-vdW-DF2 too, in cells and meshes of their own, and each method has one cutoff for them and the slab. Atoms count as bonded within 1.22 times the sum of their covalent radii plus 0.1 Å, and hollows of different stacking aren't told apart. Wavenumbers are with the slab held still, so by the reduced mass the stretch of a bond to one of its atoms is too low, by up to about half where that atom is much the lighter.", "search": "The learned potential PET-MAD relaxed 40 starts, which were made by docking it at random sites. It then tried 16 changes to the lowest. Another learned potential relaxed 96 more starts. DFT relaxed 3 of the proposed structures.", "known_errors": ["Against 9 binding energies of H, O and small molecules on Ru, Rh and Ir, derived from measurements, the mean absolute error was 0.33 eV (29% of the mean size) in rev-vdW-DF2, 0.49 (43%) in r²SCAN+rVV10, 0.33 (29%) in optB88-vdW and 0.29 (25%) in RPBE. In rev-vdW-DF2, all of them were too strong. RPBE's error is mostly that of NH₃ and two alkanes, which it binds too weakly or not at all. In rev-vdW-DF2, 7 differences between them of over 0.2 eV (0.61 on average) were 25% off, and 100% had the right sign. So rev-vdW-DF2 missed our pass mark (0.2 eV and 25%, with differences under 50% off and 85% right in sign). Trends between faces are barely tested. No measured case had a halogen, a precursor or a large ligand, or was on Mo or a compound.", "A random 75 early fragments were searched again, about three times as hard and from another seed. In rev-vdW-DF2 that found a state over 0.1 eV lower (3% of a mean formation energy) in 6 of them, by at most 0.8 eV. The larger ones among them had had about 50 to 65 starts on PET-MAD, where later ones have 112."], "first_starts_that_became_something_else_on_PET-MAD": {"SiF* + H*": 27, "SiH* + F*": 3, "F* + H* + Si*": 2}, "formation_energy_eV": {"reaction": "HF(g) + SiH4(g) → SiHF* + 2 H2(g)", "rev-vdW-DF2": -3.16, "r²SCAN+rVV10": -3.5, "optB88-vdW": -3.04, "RPBE": -2.55, "range": "0.95 eV, 31% of their mean size (0.46 eV without RPBE)", "signs": "agree"}, "in_rev-vdW-DF2": {"bonded": "F to 1 Mo; Si to 7 Mo; H to 1 Mo", "bonds_to_the_slab_Å": {"F1–Mo(s)": [2.32], "Si2–Mo(s)": [2.52, 2.56, 2.67, 2.9, 2.91, 3.07, 3.17], "H3–Mo(s)": [1.91]}, "own_bonds_Å": {"F1–Si2": 1.75, "Si2–H3": 1.66}, "bader_charge_e": -0.73, "bader_charges_e": {"F1": -0.87, "Si2": 0.73, "H3": -0.59}, "work_function_eV": {"clean": 4.27, "with_it": 4.46}, "d_band_centre_of_the_bonded_atoms_when_clean_eV": -0.17, "largest_move_of_a_slab_atom_Å": 0.15, "wavenumbers_cm-1": "136 152 188 225 276 493 541 1233 1315", "poses_and_their_eV_above_it_on_the_structures_mesh": [["F to 1 Mo; Si to 7 Mo; H to 1 Mo", 0.0], ["F to 1 Mo; Si to 3 Mo", 1.0]], "structure_Å": "F1 0.00 0.00 1.94; Si2 0.88 1.12 0.92; H3 2.29 0.66 1.67; Mo(s) -0.88 -1.03 0.06; Mo(s) 0.83 0.94 -1.59; Mo(s) 1.66 -1.49 -0.71; Mo(s) 2.52 2.91 -0.69; Mo(s) -1.70 1.44 -0.70; Mo(s) 3.33 0.46 0.09; Mo(s) -0.01 3.35 0.03"}, "doubts": ["Some of these results are doubtful; see the notes after them."], "notes_on_the_results": {"doubts": ["In DFT 1 of its 3 starts didn't stay whole, and the lowest of those became SiF* + H*, so this minimum may be a high and short-lived one, whose energy is no guide to how strongly the face binds it."]}, "run_times": ["a search for a fragment's poses with the learned potential PET-MAD (87 atoms): 170 s on 16 vCPUs (AMD EPYC).", "relaxations with a learned potential, and not DFT (87 atoms): 16 s on one shared H100.", "rev-vdW-DF2 relaxation of a slab, 4 runs (84 to 87 atoms): 71 to 346 s each on 16 vCPUs (AMD EPYC, Intel Xeon).", "rev-vdW-DF2 single point on a slab, with a search for lower electronic states, 3 runs (84 to 87 atoms): 55 to 929 s each on 16 vCPUs (AMD EPYC, Intel Xeon).", "r²SCAN+rVV10 single point on a slab, with a search for lower electronic states, 2 runs (84 to 87 atoms): 183 to 245 s each on 16 vCPUs (AMD EPYC).", "optB88-vdW single point on a slab, with a search for lower electronic states, 2 runs (84 to 87 atoms): 81 to 195 s each on 16 vCPUs (AMD EPYC, Intel Xeon).", "RPBE single point on a slab, with a search for lower electronic states, 2 runs (84 to 87 atoms): 56 to 168 s each on 16 vCPUs (AMD EPYC, Intel Xeon).", "rev-vdW-DF2 force constants of an adsorbate by finite differences in the DFT code (87 atoms): 569 s on 16 vCPUs (AMD EPYC)."]}